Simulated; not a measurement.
{"formula": "C11H7Cl3N2O", "space_group": "P-1", "property": "band gap", "method": {"name": "HSE06, without phonons or spin–orbit coupling, but for the values that name the coupling", "program": "dft", "known_error": "In our tests on crystals of molecules or rare-gas atoms, HSE06's gap was 2 to 4.6 eV narrower than our G₀W₀'s and 3.8 narrower than one measured band gap, though 0.3 above one edge of absorption."}, "notes": ["Coordinates of k are in the reciprocal axes of the conventional cell."], "values": {"band_gap_eV": 4.31, "gap_type": "indirect", "valence_top_at": "Γ", "conduction_bottom_at": "zone-boundary point k = (0.5, 0, 0)", "least_direct_gap_eV": 4.47, "least_direct_gap_at": "zone-boundary point k = (0, 0, 0.5)", "band_gap_with_spin_orbit_eV": 4.31}, "structure": {"cell": {"a": 5.836, "b": 7.299, "c": 13.678, "alpha": 77.51, "beta": 84.45, "gamma": 83.94}, "sites": [["C", "2i", 0.0092, 0.3239, 0.1282], ["C", "2i", 0.063, -0.0004, 0.8556], ["C", "2i", 0.1168, 0.943, 0.2066], ["C", "2i", 0.1163, 0.8093, 0.8963], ["C", "2i", 0.1392, 0.3305, 0.58], ["C", "2i", 0.185, 0.2668, 0.1917], ["C", "2i", 0.215, 0.9759, 0.5888], ["C", "2i", 0.2437, 0.0755, 0.2317], ["C", "2i", 0.2988, 0.3035, 0.4934], ["C", "2i", 0.304, 0.1498, 0.5897], ["C", "2i", 0.4955, 0.8552, 0.3484], ["H", "2i", 0.0416, 0.6875, 0.4224], ["H", "2i", 0.0315, 0.5277, 0.9017], ["H", "2i", 0.1571, 0.7952, 0.2366], ["H", "2i", 0.18, 0.4259, 0.6252], ["H", "2i", 0.2249, 0.2665, 0.4316], ["H", "2i", 0.4525, 0.3785, 0.4759], ["H", "2i", 0.5068, 0.1393, 0.3025], ["O", "2i", 0.4096, 0.7102, 0.3478], ["N", "2i", 0.1539, 0.8294, 0.5901], ["N", "2i", 0.423, 0.0288, 0.2953], ["Cl", "2i", 0.2228, 0.1685, 0.8799], ["Cl", "2i", 0.331, 0.4356, 0.2251], ["Cl", "2i", 0.3306, 0.7355, 0.9776]], "relaxed_in": "r²SCAN+rVV10", "starting_structure": "a measured one from the Crystallography Open Database"}, "ground_state": {"method": "r²SCAN+rVV10", "program": "dft", "energy_above_hull_meV_per_atom": 330, "band_gap_eV": 3.55, "magnetic_order": "none"}, "notes_on_the_results": {"notes": ["Spin–orbit coupling doesn't change the gap in r²SCAN on this structure, and so is taken not to change HSE06's.", "The remaining notes are on the crystal's structure and ground state.", "Its volume ends 7% smaller than in the measured structure from which it began. The calculation leaves out thermal and zero-point expansion."]}, "run_times": {"this_property": ["HSE06 single point with band energies (48 atoms, 12 k-points, bands at 6 k-points): 19 s on 16 vCPUs (AMD EPYC).", "r²SCAN single point, 2 runs (48 atoms): 10 s (18 k-points) and 14 s (80 k-points) on 16 vCPUs (AMD EPYC).", "r²SCAN single point with band energies, 3 runs (48 atoms, 18 k-points): from 12 s (bands at 15 k-points) to 29 s (bands at 109 k-points) on 16 vCPUs (AMD EPYC), summing to 57 s.", "r²SCAN+SOC single point with band energies (48 atoms, 18 k-points, with a search for the band edges over many further k-points): 26 s on 16 vCPUs (AMD EPYC).", "Together these used 34 vCPU-minutes.", "Of these, the runs added for a study of the band edges with spin–orbit coupling (methods run: r²SCAN, r²SCAN+SOC) used 29 vCPU-minutes.", "A calculation may also rest on runs that weren't added for it."]}}